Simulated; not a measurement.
{"title": "Cl* + H* → HCl(g), at the two atoms of one dimer (Ge–Cl and Sn–H) on Ge(001)-2×1", "sort": "recombinative desorption", "process": "epitaxy on Ge from the vapour, or its doping, pretreatment or contamination", "equation": "Cl* + H* → HCl(g)", "surface": "Ge(001)-2×1: rows of dimers, eight to a cell. It is clean but for the reacting site. The site is the two atoms of one dimer (Ge and Sn), of which the first bears Cl and the second H. In the equation, * marks a group on the surface.", "series": [{"series": "recombinative desorption, as the site's atoms change (reaction: Cl* + H* → HCl(g); crystal: Ge; face: (001)-2×1; cover of the other sites: none; site: the two atoms of one dimer)", "what_changes": "the site's atoms", "here": "at the two atoms of one dimer (Ge–Cl and Sn–H)"}, {"series": "recombinative desorption, as the reaction changes (crystal: Ge; face: (001)-2×1; cover of the other sites: none; site: the two atoms of one dimer; site's atoms: Ge and Sn)", "what_changes": "the reaction", "here": "Cl* + H* → HCl(g), at the two atoms of one dimer (Ge–Cl and Sn–H)"}, {"series": "recombinative desorption, as the face changes (reaction: Cl* + H* → HCl(g); crystal: Ge; cover of the other sites: none; site's atoms: Ge and Sn)", "what_changes": "the face", "here": "(001)-2×1, at the two atoms of one dimer (Ge–Cl and Sn–H)"}, {"series": "recombinative desorption, as the cover of the other sites changes (reaction: Cl* + H* → HCl(g); crystal: Ge; face: (001)-2×1; at the two atoms of one dimer (Ge–Cl and Sn–H))", "what_changes": "the cover of the other sites", "here": "none"}, {"series": "recombinative desorption, as the site changes (reaction: Cl* + H* → HCl(g); crystal: Ge; face: (001)-2×1; cover of the other sites: none; site's atoms: Ge and Sn)", "what_changes": "the site", "here": "at the two atoms of one dimer (Ge–Cl and Sn–H)"}], "method": {"slab": "The slab has 7 atomic layers, and was built at the bulk's r²SCAN+rVV10 lattice constants. Its lowest two layers are held, as is the underside's ending of H. The top's reconstruction and cover were chosen, and weren't tested against others. For this record DFT relaxed all but the 64 held atoms of the slab's 146 (SnGe₁₁₁H₃₃Cl), in a periodic cell of 16.00 by 16.00 Å at 90° (2.56 nm²) that is 25 Å high.", "dft": "Plane-wave PAW DFT in our DFT code, with a cutoff of 510 eV (around which the plane waves fade out), the single k-point (0.25, 0.25), Gaussian smearing of 0.02 eV and a dipole correction. Each gas is one molecule in a box, at the same cutoff. Structures were converged on r²SCAN+rVV10's own forces, to 0.03 eV/Å unless a doubt says otherwise, by our optimiser, in which a learned potential only chooses the next point. Each energy is then a single point with a search for lower electronic states, magnetic ones included. The values in HSE06-D3(BJ), rev-vdW-DF2 and RPBE are such single points on r²SCAN+rVV10's structures, and not those methods' own minima or saddles. RPBE has no dispersion term, so can put a state that dispersion binds, as it does a large adsorbed molecule, far too high. The values on a finer k-mesh are single points on the same structures. VASP 6.6.1 repeated r²SCAN+rVV10's single points, with its own PAW datasets and a cutoff of 600 eV.", "search": "Paths were searched with the potential PET-MAD (PET-MAD-S 1.6, learned from r²SCAN without spin), with D3(BJ) added. From 3 choices of reacting atoms it relaxed 189 poses with the bonds half made, tried to climb from 3 of them to saddles, and drove the bonds from 20 other starts, and found 23 paths, repeats included. 2 of the lowest paths were then tried in DFT. The record gives one that runs downhill from the gas if there is one, and otherwise the lowest, preferring those without side reactions. Each saddle has a negative curvature in DFT, and was followed down on both sides. A lower path, or another reaction altogether, may exist.", "zero_point_terms": "They are harmonic, from the vibrations of 8 atoms at and around the reacting bonds, with all the others held. Each is for r²SCAN+rVV10's own states, and needn't suit a method whose value is between others.", "warnings": "The optimiser's points go through the program's interface for dynamics, which can warn of a trajectory's energy whenever the search jumps to an unrelated structure. A real change of electronic state at a given structure shows against its single point, and is then listed as a doubt."}, "known_errors": ["This sort of step missed our check against measurements. Against 6 measured barriers to the desorption of H₂ from Si, Ge and diamond, and of HCl and HBr from Ge, with zero-point terms added and the lowest of our mechanisms for each, r²SCAN+rVV10 was off by 0.33 eV on average (15% of their mean size), and too high in 4. On the same structures the error was 0.34 eV (15%) in HSE06-D3(BJ), 0.43 eV (19%) in rev-vdW-DF2, 0.49 eV (21%) in RPBE. Of 8 differences over 0.3 eV between those cases, r²SCAN+rVV10 had the right sign in 8, and was off by 0.63 eV (39%) on average. Most of the references rest on desorption peaks with an assumed prefactor, and are uncertain by about 15%. The largest misses, on diamond, are each for one mechanism. ", "In 94 random steps of this kind, a second search with two to four times the tries found a path more than 0.1 eV lower, or one with no barrier, in 6, where barriers averaged 1.0 eV. Six slower ones hadn't ended, and neither search can find a mechanism that wasn't among its routes.", "On our structures, mostly of non-metals, VASP's single points repeated 133 of r²SCAN+rVV10's barriers to 0.008 eV on average (1% of their mean size), and 159 reaction energies to 0.012 eV (1%). A finer k-mesh moved such values by under 0.01 eV on average (under 1%), and by 0.17 eV at most.", "Energies are electronic ones, extrapolated to no smearing, with no zero-point, thermal or entropy terms and no spin–orbit coupling. They hold for this slab and coverage, and the slab's size wasn't varied for this case."], "reacting_bonds": {"site_and_mechanism": "the two groups join and leave", "bonds_to_form": ["Cl146–H145"], "bonds_to_break": ["Sn12–H145"], "pairs_that_the_search_drew_together": ["Sn12–Cl146"], "bonds_free_to_break_or_stay": ["Ge11–Cl146"]}, "outcome": "One saddle was found on the path. The path's largest rise is from the surface before the step to the products apart.", "values": [{"quantity": "barrier", "definition": "The energy of the saddle less that of the surface before the step.", "eV": {"r²SCAN+rVV10": 1.44, "HSE06-D3(BJ)": 1.53, "rev-vdW-DF2": 1.23, "RPBE": 1.28, "r²SCAN+rVV10 on a finer k-mesh": 1.44, "r²SCAN+rVV10 in VASP": 1.43}, "agreement": "The slab's 3 methods with dispersion span 0.30 eV, or 21% of r²SCAN+rVV10's value.", "zero_point_term_to_add_eV": {"r²SCAN+rVV10": -0.08}}, {"quantity": "reverse barrier", "definition": "The energy of the saddle less that of the path's end.", "eV": {"r²SCAN+rVV10": 0.18, "HSE06-D3(BJ)": 0.32, "rev-vdW-DF2": 0.24, "RPBE": 0.33, "r²SCAN+rVV10 on a finer k-mesh": 0.18, "r²SCAN+rVV10 in VASP": 0.19}, "agreement": "The slab's 3 methods with dispersion span 0.14 eV, or 78% of r²SCAN+rVV10's value.", "zero_point_term_to_add_eV": {"r²SCAN+rVV10": -0.08}}, {"quantity": "largest rise", "definition": "Each method's own largest rise from one state to a later one, between the reactants and the products, among the states that it calculated. In r²SCAN+rVV10 it's from the surface before the step to the products apart.", "eV": {"r²SCAN+rVV10": 1.56, "HSE06-D3(BJ)": 1.53, "rev-vdW-DF2": 1.23, "RPBE": 1.28, "r²SCAN+rVV10 on a finer k-mesh": 1.57, "r²SCAN+rVV10 in VASP": 1.54}, "agreement": "The slab's 3 methods with dispersion span 0.33 eV, or 21% of r²SCAN+rVV10's value.", "zero_point_term_to_add_eV": {"r²SCAN+rVV10": -0.03}}, {"quantity": "reaction energy", "definition": "The energy of the products apart less that of the surface before the step. It's negative where the step releases energy. The surface after is the lowest of 3 relaxed forms.", "eV": {"r²SCAN+rVV10": 1.56, "HSE06-D3(BJ)": 1.53, "rev-vdW-DF2": 1.22, "RPBE": 0.91, "r²SCAN+rVV10 on a finer k-mesh": 1.57, "r²SCAN+rVV10 in VASP": 1.54}, "agreement": "The slab's 3 methods with dispersion agree on the sign, and span 0.34 eV, or 22% of r²SCAN+rVV10's value. RPBE, without dispersion, has the same sign as r²SCAN+rVV10.", "zero_point_term_to_add_eV": {"r²SCAN+rVV10": -0.03}}, {"quantity": "reaction energy before anything leaves", "definition": "The energy of the path's end less that of the surface before the step.", "eV": {"r²SCAN+rVV10": 1.26, "HSE06-D3(BJ)": 1.21, "rev-vdW-DF2": 0.99, "RPBE": 0.96, "r²SCAN+rVV10 on a finer k-mesh": 1.26, "r²SCAN+rVV10 in VASP": 1.24}, "agreement": "The slab's 3 methods with dispersion agree on the sign, and span 0.27 eV, or 21% of r²SCAN+rVV10's value. RPBE, without dispersion, has the same sign as r²SCAN+rVV10.", "zero_point_term_to_add_eV": {"r²SCAN+rVV10": 0.0}}, {"quantity": "desorption energy of what leaves", "definition": "The energy of the products apart less that of the path's end. It includes the surface's relaxation afterwards, and no barrier to it was searched for.", "eV": {"r²SCAN+rVV10": 0.3, "HSE06-D3(BJ)": 0.32, "rev-vdW-DF2": 0.23, "RPBE": -0.05, "r²SCAN+rVV10 on a finer k-mesh": 0.3, "r²SCAN+rVV10 in VASP": 0.3}, "agreement": "The slab's 3 methods with dispersion agree on the sign, and span 0.09 eV, or 30% of r²SCAN+rVV10's value. RPBE, without dispersion, has the opposite sign to r²SCAN+rVV10.", "zero_point_term_to_add_eV": {"r²SCAN+rVV10": -0.03}}], "rate_constants": {"about": "log₁₀ of rates in s⁻¹ over one saddle at one site, by harmonic transition-state theory. Each takes its method's energies, and r²SCAN+rVV10's quantum vibrations of the atoms that the zero-point terms cover, with those under 50 cm⁻¹ raised to that. The spread is that of the methods with dispersion. It isn't the whole error, since tunnelling, other paths, anharmonic motion and the other atoms' entropy are left out. None is given where a barrier is too low for the theory, or from a molecule that the method binds by under 3kT. They haven't been checked against measurements, and aren't rates of growth or etching.", "tables": [{"of": "From the surface before the step over the saddle. The products lie above this saddle, so the whole step can be far slower.", "rates": [{"celsius": 300, "log10_per_second": {"r²SCAN+rVV10": 0.9, "HSE06-D3(BJ)": 0.1, "rev-vdW-DF2": 2.7, "RPBE": 2.3}, "spread_in_decades": 2.6}, {"celsius": 400, "log10_per_second": {"r²SCAN+rVV10": 2.7, "HSE06-D3(BJ)": 2.1, "rev-vdW-DF2": 4.3, "RPBE": 3.9}, "spread_in_decades": 2.2}, {"celsius": 500, "log10_per_second": {"r²SCAN+rVV10": 4.0, "HSE06-D3(BJ)": 3.5, "rev-vdW-DF2": 5.4, "RPBE": 5.1}, "spread_in_decades": 1.9}]}, {"of": "Backwards from the path's end over the saddle. The molecule can desorb instead, so this doesn't rank gases by how readily they react.", "rates": [{"celsius": 300, "log10_per_second": {"r²SCAN+rVV10": 10.6, "HSE06-D3(BJ)": 9.4, "rev-vdW-DF2": 10.1, "RPBE": null}, "spread_in_decades": 1.2}, {"celsius": 400, "log10_per_second": {"r²SCAN+rVV10": 10.7, "HSE06-D3(BJ)": 9.7, "rev-vdW-DF2": 10.3, "RPBE": null}, "spread_in_decades": 1.0}, {"celsius": 500, "log10_per_second": {"r²SCAN+rVV10": 10.8, "HSE06-D3(BJ)": 10.0, "rev-vdW-DF2": null, "RPBE": null}}]}]}, "states": {"about": "All of these are r²SCAN+rVV10's, unless a key names another method. An atom's number is its place in the cell, and a bonded neighbour is any atom within about 1.3 times the sum of the covalent radii, which at a saddle can be a mere contact. Energies count from the surface before the step, with any arriving gas far away. An imaginary wavenumber is from DFT's curvature along a direction that the optimiser's model gave, so its size is a lower limit. Stiff vibrations are the harmonic ones above 1300 cm⁻¹, of the atoms around the reacting bonds alone. Bader's charges are left out where their basins were doubtful, and on a slab with covalent bonds between like atoms, where their signs can mislead. Löwdin's are on another scale, and are too positive by the electrons that their orbitals miss, as their mean shows. A slab's gap and edges are those of the whole thin slab at its k-points, surface states and underside included, so they aren't the material's own. Those points omit Γ, so they can overstate even the slab's gap, and serve only to compare states. Where a molecule has no bound empty level, its LUMO is a state of its box. The dipole is the whole cell's, and is positive where its positive end is on top.", "in_order": [{"state": "the surface before the step", "is": "a minimum", "energy_eV": 0.0, "lengths_Å": {"Cl146–H145": 4.3, "Sn12–H145": 1.72, "Sn12–Cl146": 4.01, "Ge11–Cl146": 2.2}, "stiff_vibrations_per_cm": [1862], "bonded_neighbours_Å": {"Ge11": "Cl146 2.20, Ge23 2.46, Ge27 2.46, Sn12 2.68", "Sn12": "H145 1.72, Ge28 2.63, Ge24 2.63, Ge11 2.68", "H145": "Sn12 1.72", "Cl146": "Ge11 2.20"}, "loewdin_charges_e": {"Ge11": 0.24, "Sn12": 0.35, "H145": -0.07, "Cl146": -0.27, "mean of all atoms": 0.03}, "gap_eV": {"r²SCAN+rVV10": 0.76, "HSE06-D3(BJ)": 1.11}, "band_edges_from_the_vacuum_eV": {"r²SCAN+rVV10": {"highest_filled": -5.25, "lowest_empty": -4.49}, "HSE06-D3(BJ)": {"highest_filled": -5.36, "lowest_empty": -4.24}}, "dipole_e_Å": -0.26}, {"state": "the path's start", "is": "a minimum", "energy_eV": 0.0, "lengths_Å": {"Cl146–H145": 4.3, "Sn12–H145": 1.72, "Sn12–Cl146": 4.01, "Ge11–Cl146": 2.2}}, {"state": "the saddle", "is": "a saddle", "energy_eV": 1.44, "lengths_Å": {"Cl146–H145": 1.56, "Sn12–H145": 2.04, "Sn12–Cl146": 3.38, "Ge11–Cl146": 2.49}, "angles_deg": {"Sn12–H145–Cl146": 139, "Ge11–Cl146–H145": 76}, "imaginary_wavenumber_per_cm": 656, "bonded_neighbours_Å": {"Ge11": "Ge23 2.45, Ge27 2.45, Cl146 2.49, Sn12 2.70", "Sn12": "H145 2.04, Ge28 2.66, Ge24 2.66, Ge11 2.70", "H145": "Cl146 1.56, Sn12 2.04", "Cl146": "H145 1.56, Ge11 2.49"}, "loewdin_charges_e": {"Ge11": 0.17, "Sn12": 0.11, "H145": 0.13, "Cl146": -0.14, "mean of all atoms": 0.03}, "gap_eV": {"r²SCAN+rVV10": 0.77, "HSE06-D3(BJ)": 1.12}, "dipole_e_Å": -0.13}, {"state": "the path's end", "is": "a minimum", "energy_eV": 1.26, "lengths_Å": {"Cl146–H145": 1.29, "Sn12–H145": 3.26, "Sn12–Cl146": 4.1, "Ge11–Cl146": 2.86}, "stiff_vibrations_per_cm": [2841], "bonded_neighbours_Å": {"Ge11": "Ge23 2.44, Ge27 2.44, Sn12 2.76", "Sn12": "Ge24 2.72, Ge28 2.72, Ge11 2.76", "H145": "Cl146 1.29", "Cl146": "H145 1.29"}, "loewdin_charges_e": {"Ge11": 0.14, "Sn12": 0.03, "H145": 0.28, "Cl146": -0.06, "mean of all atoms": 0.03}, "gap_eV": {"r²SCAN+rVV10": 0.75, "HSE06-D3(BJ)": 1.1}, "dipole_e_Å": 0.12}, {"state": "the surface after the step", "is": "a minimum", "bonded_neighbours_Å": {"Ge11": "Ge27 2.43, Ge23 2.43, Sn12 2.75", "Sn12": "Ge24 2.72, Ge28 2.72, Ge11 2.75"}, "loewdin_charges_e": {"Ge11": 0.14, "Sn12": 0.09, "mean of all atoms": 0.03}, "gap_eV": {"r²SCAN+rVV10": 0.74, "HSE06-D3(BJ)": 1.08}, "band_edges_from_the_vacuum_eV": {"r²SCAN+rVV10": {"highest_filled": -5.12, "lowest_empty": -4.38}, "HSE06-D3(BJ)": {"highest_filled": -5.21, "lowest_empty": -4.13}}, "dipole_e_Å": -0.07}, {"state": "the leaving gas", "is": "a molecule of HCl", "lengths_Å": {"Cl146–H145": 1.28}, "stiff_vibrations_per_cm": [2973], "bonded_neighbours_Å": {"H145": "Cl146 1.28", "Cl146": "H145 1.28"}, "loewdin_charges_e": {"H145": 0.28, "Cl146": -0.19, "mean of all atoms": 0.05}, "homo_lumo_gap_eV": {"r²SCAN+rVV10": 7.77, "HSE06-D3(BJ)": 8.29}}]}, "structures": {"about": "Positions in Å of the reacting groups and the atoms that hold them, with the vacuum along +z. The slab is periodic in its plane, so two bonded atoms may be printed a cell apart. The minima and saddles are r²SCAN+rVV10's.", "the path's start": "Ge11 8.52 8.00 15.27; Sn12 11.19 8.00 15.54; Ge23 8.09 5.87 14.11; Ge24 11.93 5.96 14.06; Ge27 8.08 10.13 14.11; Ge28 11.93 10.05 14.07; H145 11.86 8.00 17.13; Cl146 7.56 8.00 17.24", "the saddle": "Ge11 8.73 8.00 15.06; Sn12 11.35 8.00 15.75; Ge23 8.06 5.84 14.12; Ge24 11.94 6.00 14.10; Ge27 8.06 10.16 14.12; Ge28 11.94 10.00 14.10; H145 10.02 8.00 17.30; Cl146 8.47 8.00 17.53", "the path's end": "Ge11 8.84 8.00 15.00; Sn12 11.42 8.00 15.97; Ge23 8.07 5.86 14.11; Ge24 11.93 6.08 14.12; Ge27 8.07 10.14 14.11; Ge28 11.93 9.92 14.13; H145 8.89 7.99 18.03; Cl146 7.66 8.00 17.62"}, "run_times": ["relaxations with the learned potential PET-MAD and D3(BJ) (146 atoms): 30 s on 8 vCPUs (Intel Xeon).", "r²SCAN+rVV10 relaxation in our DFT code, with the learned potential PET-MAD choosing the steps, 6 runs (144 to 146 atoms): 89 to 210 s each on 16 vCPUs (AMD EPYC).", "r²SCAN+rVV10 single point in our DFT code, with a search for lower electronic states, 10 runs (144 to 146 atoms): 189 to 1,176 s each on 16 vCPUs (AMD EPYC, Intel Xeon).", "search for the step's paths with the learned potential PET-MAD and D3(BJ) (146 atoms): 1,483 s on 16 vCPUs (AMD EPYC).", "r²SCAN+rVV10 search for saddles and their ends in our DFT code, with the learned potential PET-MAD choosing the steps (146 atoms): 947 s on 16 vCPUs (AMD EPYC).", "r²SCAN+rVV10 relaxation of a molecule in our DFT code, with the learned potential PET-MAD choosing the steps (2 atoms): 59 s on 8 vCPUs (Intel Xeon).", "r²SCAN+rVV10 single point of a molecule in our DFT code, with a search for lower electronic states, 2 runs (2 atoms): 14 to 24 s each on 8 vCPUs (AMD EPYC, Intel Xeon).", "rev-vdW-DF2 single point of a molecule in our DFT code, with a search for lower electronic states (2 atoms): 10 s on 8 vCPUs (AMD EPYC).", "RPBE single point of a molecule in our DFT code, with a search for lower electronic states (2 atoms): 6 s on 8 vCPUs (AMD EPYC).", "HSE06-D3(BJ) single point of a molecule in our DFT code, with a search for lower electronic states (2 atoms): 11 s on 8 vCPUs (AMD EPYC).", "rev-vdW-DF2 single point in our DFT code, with a search for lower electronic states (146 atoms): 165 s on 16 vCPUs (AMD EPYC).", "RPBE single point in our DFT code, with a search for lower electronic states (146 atoms): 188 s on 16 vCPUs (AMD EPYC).", "a run of our DFT code that needed more memory, 2 runs (144 to 146 atoms): 421 to 1,300 s each on 16 vCPUs (AMD EPYC, Intel Xeon).", "HSE06-D3(BJ) single point in our DFT code, with a search for lower electronic states (146 atoms): 39 s on one H100.", "r²SCAN+rVV10 single point in our DFT code, with a search for lower electronic states (146 atoms): 773 s on 60 vCPUs (AMD EPYC).", "rev-vdW-DF2 single points on 3 structures in our DFT code, with a search for lower electronic states (146 atoms): 592 s on 16 vCPUs (AMD EPYC).", "RPBE single points on 3 structures in our DFT code, with a search for lower electronic states (146 atoms): 400 s on 16 vCPUs (AMD EPYC).", "HSE06-D3(BJ) single points on 3 structures in our DFT code, with a search for lower electronic states (146 atoms): 110 s on one H100.", "r²SCAN+rVV10 single points on 3 structures in our DFT code, with a search for lower electronic states (146 atoms): 5,832 s on 60 vCPUs (Intel Xeon).", "r²SCAN+rVV10 force constants by finite differences in our DFT code, 4 runs (144 to 146 atoms): 745 to 4,608 s each on 16 vCPUs (AMD EPYC, Intel Xeon).", "r²SCAN+rVV10 force constants by finite differences in our DFT code (2 atoms): 22 s on 8 vCPUs (AMD EPYC)."]}